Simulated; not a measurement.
{"formula": "Sc7Cl10", "space_group": "C2/m", "property": "magnetic ground state among collinear orders", "method": {"name": "r²SCAN", "program": "dft", "known_error": "On insulators without a U in our tests, it told rightly whether a magnet has a net moment or is an antiferromagnet in 124 of 135, missed measured ordered moments by 0.4 μB on average, and gave an order to 9 of 22 that really have none. Its competing phases and elements may have used one too. Put on one zero, their energies agreed within 0.13 meV per atom in nine of ten, but about one magnetic run in fifty ended in another state."}, "notes": ["The moments are spins alone, and a site's is that within a sphere whose radius is about 0.4 of its atom's shortest bond.", "A label such as Sc1 counts that element's sites, in the structure's order."], "caution": "Some of these results are doubtful; see the notes after them.", "structure": {"cell": {"a": 18.981, "b": 3.55, "c": 12.334, "beta": 91.31}, "sites": [["Sc", "2a", 0, 0, 0], ["Sc", "4i", 0.1849, 0, 0.531], ["Sc", "4i", 0.3092, 0, 0.7048], ["Sc", "4i", 0.3316, 0, 0.2471], ["Cl", "4i", 0.1028, 0, 0.3571], ["Cl", "4i", 0.1086, 0, 0.8759], ["Cl", "4i", 0.2172, 0, 0.1449], ["Cl", "4i", 0.4121, 0, 0.4043], ["Cl", "4i", 0.4431, 0, 0.883]], "relaxed_in": "r²SCAN", "starting_structure": "a measured one from the Crystallography Open Database"}, "values": {"magnetic_order": "ferrimagnetic", "kind_of_order_is_decided_in_this_method": false, "net_moment_μB_per_formula_unit": 0.5, "magnetisation_T": 0.014, "site_moments_μB": {"Sc1": [0.3, -0.3], "Sc2": {"from": -0.08, "to": 0.15}, "Sc3": [0.2, 0.03, -0.03]}, "list_of_orders_from_another_structure_or_filling": [{"order": "another order (0.2 μB on only 1/5 of the Sc)", "energy_meV_per_magnetic_atom": -11.1}, {"order": "spins opposed in half of the Sc1–Sc1 pairs at 3.55 Å, all of the Sc1–Sc3 pairs at 5.48 Å and all of the Sc1–Sc2 pairs at 6.78 Å", "energy_meV_per_magnetic_atom": -10.0}, {"order": "spins opposed in half of the Sc1–Sc1 pairs at 3.55 Å, 3/4 of the Sc1–Sc3 pairs at 5.48 Å and all of the Sc1–Sc2 pairs at 6.78 Å", "energy_meV_per_magnetic_atom": -2.7}, {"order": "parallel spins (0.2 μB on only 1/5 of the Sc)", "energy_meV_per_magnetic_atom": 0}]}, "ground_state": {"method": "r²SCAN", "program": "dft", "energy_above_hull_meV_per_atom": 16}, "notes_on_the_results": {"notes": ["By their coarse meshes of k-points, the list's energies can be several meV off.", "The runs in the list of orders had another structure, spin state or filling of the orbitals than the ground state, so their energies don't measure the coupling of its spins.", "The magnetic order is undecided, since most of the net moment is that of Sc spins, alone or in chains or layers, on which the other spins' couplings largely cancel, and no order was obtained that differs only in that these alternate. The values are for the one that ends lowest. Spins are opposed in half of the Sc1–Sc1 pairs at 3.55 Å.", "This is the lowest state found from nine collinear starts. The list's distances and energies, per magnetic atom, are from rougher runs with fewer k-points, on the structure to which parallel spins first relaxed. The order that ends lowest has half of Sc1–Sc1 at 3.55 Å and all of Sc1–Sc3 at 5.48 Å opposed. With the two compared states relaxed and with the full k-points, this state lies 4.8 meV per magnetic atom below parallel spins. The order that is lowest in the list ends 33 meV per magnetic atom above this one. It seems to lack the change of structure that this one has. So that difference may be no coupling of the spins, and the pattern of the opposed spins is in doubt. The list leaves out further states, from 0.0 up. The atoms that count as magnetic here are 21% of the Sc.", "Parallel spins gain 40 meV per magnetic atom by a distortion that changes the crystal's symmetry, to which an opposed order led, and the comparison allows for that.", "In its magnetic order, a distortion shifts atoms by up to 0.08 Å, which is averaged out in the structure that is given. Before that averaging, half of Sc3 has 5 Cl (4 at 2.56 to 2.64 and 1 at 3.40 Å), 1/4 has 5 Cl (4 at 2.56 to 2.63 and 1 at 3.26 Å) and 1/4 has 5 Cl (4 at 2.57 to 2.61 and 1 at 3.24 Å); Sc1 has 6 Cl (2 at 2.50, 2 at 2.53 and 2 at 2.60 Å).", "In r²SCAN, a gap as narrow as this crystal's is often half the real one, or less."]}}